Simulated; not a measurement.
{"formula": "MnFe4IrSi2", "space_group": "P-4m2", "property": "Bader charges", "method": {"name": "r²SCAN, with Bader's analysis of the density", "program": "our DFT code", "known_error": "In our tests on over 100 crystals, our DFT code's and VASP's mean charges of an element differed by 0.01 e in the median, and by about 0.3 e at most, in perchlorates, where our DFT code's match a calculation with all the electrons."}, "notes": ["Sites are numbered by element in the order of the structure's list, and are given only where an element's atoms differ by 0.05 e or more.", "A Bader charge is not an oxidation state: in a salt it's usually smaller, and in an alloy it also counts how the atoms share the space.", "Our own script averages the atoms' charges, and gives any maximum of the density on a bond between two like atoms of a non-metal or metalloid to those atoms.", "Electrons between the atoms, as in an electride, count as an atom's unless the density has a maximum there.", "The values leave out spin–orbit coupling.", "The remaining notes are on the crystal's structure and ground state.", "r²SCAN puts the magnetic metals Cr, Fe and Co too low in energy beside many of their compounds, so one that has been made can seem unstable, most of all where that element is among its competing phases.", "r²SCAN can give a metal moments that are too large, or that the real one lacks, and can choose the wrong order."], "structure": {"cell": {"a": 4.098, "c": 5.634}, "sites": [["Mn", "1a", 0, 0, 0], ["Fe", "1b", 0.5, 0.5, 0], ["Fe", "1d", 0, 0, 0.5], ["Fe", "2g", 0, 0.5, 0.2376], ["Ir", "1c", 0.5, 0.5, 0.5], ["Si", "2g", 0, 0.5, 0.7531]], "relaxed_in": "r²SCAN", "starting_structure": "a calculated one from the Open Quantum Materials Database"}, "values": {"mean_charges_e": {"Mn": 0.23, "Fe": 0.21, "Ir": -1.46, "Si": 0.19}, "charges_of_unlike_sites_e": {"Fe1": 0.03, "Fe2": 0.16, "Fe3": 0.33}, "mean_basin_volumes_Å3": {"Mn": 10.8, "Fe": 10.5, "Ir": 18.2, "Si": 11.8}}, "ground_state": {"method": "r²SCAN", "program": "our DFT code", "energy_above_hull_meV_per_atom": 100, "magnetic_order": "ferromagnetic"}, "run_times": {"this_property": ["Our DFT code, r²SCAN single point with Bader charges (8 atoms, 864 k-points, spin-polarised): 66 s on 4 vCPUs (AMD EPYC)."]}}